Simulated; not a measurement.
{"step": "SiOC(CH3)(CHC(CH3)(O))* → acac* + Si*", "abbreviations": {"acac": "acetylacetonate, C5H7O2"}, "face": "Ni(111)", "about": "Part of a network of reactions for the thermal atomic layer deposition of Ni on itself. The slab was cut from the crystal at rev-vdW-DF2's lattice (a = 3.497 Å), and is 6.1 Å thick, with its lowest 50% of atoms held. It's a magnet in rev-vdW-DF2, with up to 0.7 μB on an atom, and the learned potentials that proposed its structures take no spin. In rev-vdW-DF2's tests of this slab with Cl, CO and an adatom, a finer k-mesh than the energies' moved an energy of adsorption by up to 0.01 eV (0.8%), a wider cell (where the site was the same) by 0.007 eV (0.4%), and more held layers by 0.01 eV (0.6%), where the percentages are of those energies' mean size. r²SCAN+rVV10 makes the clean slab a stronger magnet than rev-vdW-DF2 does (0.81 μB an atom against 0.65), and can stand apart on it: counted from CH₄ and H₂, it puts a C atom 0.48 eV higher, against at most 0.13 on the pure metals without spin.", "method": "Plane-wave PAW DFT in our DFT code. rev-vdW-DF2 made the structures and vibrations, from starts that learned potentials proposed, and r²SCAN+rVV10, optB88-vdW and RPBE are single points on those structures. optB88-vdW is close kin to rev-vdW-DF2, so their agreement shows little, and RPBE has no dispersion, so it binds large fragments too weakly. A star marks what is adsorbed. Each fragment is alone in its cell on a clean face, where a film that grows is crowded and rough. Energies are electronic, with no zero-point energy unless they say so. The slab is Ni64, with its lowest 32 atoms held, in a cell of 0.85 nm² by 22.5 Å, with a dipole correction. Its k-mesh is 2×2 shifted for structures and 3×3 shifted for energies, which are extrapolated from a Gaussian smearing of 0.2 eV. Each energy had a search for lower electronic states. rev-vdW-DF2's also tested for a magnet, and the other methods have spin only where it found one. Wavenumbers are with the slab held still, so by the reduced mass the stretch of a bond to one of its atoms is too low, by up to about half where that atom is much the lighter. Reactants and products are each at their lowest found, and apart, from runs that aren't among those timed here. Atoms count as bonded within 1.22 times the sum of their covalent radii plus 0.1 Å, and hollows of different stacking aren't told apart.", "search": "The learned potential PET-MAD began 18 scans and 40 guesses with the bonds half made, and refined the lowest, which it also tried at 24 other places. Another learned potential climbed from 32 copies of the lowest tops. DFT tried 4 of the lowest paths, and a lower one may exist. Moves between sites and conformers are taken to be faster than the step. One calculator jumped between all these structures, which is the likely cause of any warning on its trajectory's energy.", "known_errors": ["Against 15 barriers of small molecules on Ru, Rh, Ir and NiAl, derived from measurements (three are those of functionals that match molecular beams, one of them RPBE), the mean absolute error was 0.41 eV (46% of the mean size) in rev-vdW-DF2, 0.50 (55%) in r²SCAN+rVV10, 0.35 (39%) in optB88-vdW and 0.16 (18%) in RPBE. On average rev-vdW-DF2 put the 7 from the gas 0.56 eV (77%) too low, the 5 splittings on the surface 0.29 eV (31%) too low and the 3 recombinations 0.28 eV (22%) too high. In rev-vdW-DF2, 29 differences between them of over 0.2 eV (0.87 on average) were 58% off, and 86% had the right sign. So rev-vdW-DF2 missed our pass mark (0.2 eV and 25%, with differences under 50% off and 85% right in sign). RPBE met it. Trends between faces are barely tested. No measured case had a halogen, a precursor or a large ligand, or was on Mo or a silicide.", "A random 162 steps were searched again on PET-MAD alone, about three times as hard and from another seed. In rev-vdW-DF2 its top was over 0.1 eV lower (about 14% of a typical barrier) in 24, and that much higher in 11. Only 10 of the lower ones were converged saddles that lead to the products, and those were at most 0.5 eV lower.", "As a test of the program alone, VASP made r²SCAN+rVV10 single points on the same structures for 1099 steps of smaller fragments without spin. Its barriers differed from our DFT code's by a mean 0.004 eV (0.6% of their mean size), and by at most 0.03."], "outcome": "The top is a saddle that was converged on DFT's forces, with a negative curvature along its mode. DFT relaxations from its two sides gave the structures before and after it. Those could stop at 0.05 eV/Å, so either may be a shelf and no true minimum.", "top_above_the_reactants_eV": {"rev-vdW-DF2": 0.7, "r²SCAN+rVV10": 0.68, "optB88-vdW": 0.65, "RPBE": 0.76, "range": "0.11 eV, 16% of their mean size (0.05 eV without RPBE)"}, "reaction_energy_eV": {"rev-vdW-DF2": 0.35, "r²SCAN+rVV10": 0.17, "optB88-vdW": 0.34, "RPBE": 0.4, "range": "0.23 eV, 73% of their mean size (0.18 eV without RPBE)", "signs": "agree"}, "rates": {"about": "By transition-state theory, at kT/h over the highest in free energy of the top and the two sides, with no tunnelling, diffusion or count of equivalent paths. Where two fragments meet, a constant is per site, and is to be multiplied by both coverages. The adsorbate's atoms vibrate harmonically on a rigid slab, with imaginary modes and those under 50 cm⁻¹ raised to that, which understates the entropy of what is loosely bound.", "°C": [200, 300, 400], "forward": {"rev-vdW-DF2_zero_point_change_to_the_top_eV": -0.03, "rev-vdW-DF2_prefactor_over_the_top_at_300_°C_per_s": "1.1e+13", "log10_rate_constant_per_s": {"rev-vdW-DF2": [5.9, 7.1, 8.1], "r²SCAN+rVV10": [6.1, 7.4, 8.2], "optB88-vdW": [6.4, 7.6, 8.4], "RPBE": [5.3, 6.7, 7.6], "range": [1.1, 0.9, 0.8], "range_without_RPBE": [0.5, 0.5, 0.3]}}, "backward": {"rev-vdW-DF2_zero_point_change_to_the_top_eV": -0.03, "rev-vdW-DF2_prefactor_over_the_top_at_300_°C_per_s": "8.6e+12", "log10_rate_constant_per_s": {"rev-vdW-DF2": [9.4, 10.0, 10.5], "r²SCAN+rVV10": [7.8, 8.7, 9.4], "optB88-vdW": [9.9, 10.4, 10.8], "RPBE": [9.4, 10.1, 10.5], "range": [2.1, 1.7, 1.4], "range_without_RPBE": [2.1, 1.7, 1.4]}}}, "in_rev-vdW-DF2": {"apart": {"SiOC(CH3)(CHC(CH3)(O))*": "C to 1 Ni (×3); O to 2 Ni; Si to 4 Ni", "acac*": "C to 1 Ni (×2); O to 2 Ni (×2); C to 2 Ni", "Si*": "Si to 3 Ni"}, "along_the_path": {"before": {"eV_against_the_top_on_the_structures_mesh": -0.19, "parting_O14–Si15_Å": 1.78, "bonded": "C to 1 Ni (×3); O to 2 Ni; O to 1 Ni; Si to 3 Ni"}, "top": {"eV_against_the_top_on_the_structures_mesh": 0.0, "parting_O14–Si15_Å": 2.31, "bonded": "C to 1 Ni (×2); O to 2 Ni; O to 1 Ni; Si to 4 Ni"}, "after": {"eV_against_the_top_on_the_structures_mesh": -0.13, "parting_O14–Si15_Å": 3.04, "bonded": "C to 1 Ni (×2); O to 2 Ni; O to 1 Ni; Si to 3 Ni"}}, "at_the_top": {"bonds_to_the_slab_Å": {"C5–Ni(s)": [1.99], "O6–Ni(s)": [1.99, 2.0], "C7–Ni(s)": [2.07], "O14–Ni(s)": [2.02], "Si15–Ni(s)": [2.18, 2.2, 2.55, 2.8]}, "own_bonds_Å": {"C1–C5": 1.51, "C5–O6": 1.37, "C5–C7": 1.49, "C7–C9": 1.43, "C9–C10": 1.5, "C9–O14": 1.32}, "bader_charge_e": -0.24, "bader_charges_e": {"C1": 0.02, "C5": 0.47, "O6": -1.01, "C7": -0.13, "C9": 0.65, "C10": 0.01, "O14": -1.14, "Si15": 0.68}, "work_function_eV": {"clean": 5.33, "with_it": 4.32}, "d_band_centre_of_the_bonded_atoms_when_clean_eV": -1.46, "moment_of_the_cell_μB": {"clean": 41.45, "with_it": 39.44}, "largest_move_of_a_slab_atom_Å": 0.17, "wavenumbers_cm-1": "127i 75 97 120 137 188 194 200 208 211 246 287 302 320 385 397 478 503 531 578 731 814 892 937 977 985 989 1116 1168 1178 1286 1334 1342 1372 1405 1410 1417 1427 2900 2917 2971 2974 2989 3035 3043", "structure_Å": "C1 0.00 0.00 2.88; H2 0.23 -1.03 2.58; H3 -0.47 -0.03 3.88; H4 0.93 0.58 2.94; C5 -0.98 0.62 1.91; O6 -2.05 -0.18 1.61; C7 -1.36 2.05 2.06; H8 -2.37 2.21 2.46; C9 -0.40 3.07 2.33; C10 -0.77 4.32 3.08; H11 -0.44 4.19 4.13; H12 -1.85 4.50 3.07; H13 -0.24 5.19 2.68; O14 0.88 2.84 2.11; Si15 2.83 4.04 1.74; Ni(s) -0.33 0.69 0.03; Ni(s) -1.63 -1.43 0.11; Ni(s) -2.94 0.67 0.04; Ni(s) -1.59 2.83 0.16; Ni(s) 0.92 2.84 0.09; Ni(s) 4.53 4.96 0.08; Ni(s) 3.38 2.80 0.01; Ni(s) 2.06 5.04 -0.03"}}, "run_times": ["a search for a fragment's poses with the learned potential PET-MAD (79 atoms): 706 s on 16 vCPUs (AMD EPYC).", "a search for a step's saddles with the learned potential PET-MAD (79 atoms): 959 s on 16 vCPUs (AMD EPYC).", "rev-vdW-DF2 search for a saddle and its ends in our DFT code, with the learned potential PET-MAD choosing the steps (79 atoms): 2,441 s on 16 vCPUs (Intel Xeon).", "rev-vdW-DF2 relaxation of a slab in our DFT code (64 atoms): 78 s on 16 vCPUs (AMD EPYC).", "rev-vdW-DF2 single point on a slab in our DFT code, with a search for lower electronic states, 3 runs (64 to 79 atoms): 145 to 294 s each on 16 vCPUs (AMD EPYC, Intel Xeon).", "r²SCAN+rVV10 single point on a slab in our DFT code, with a search for lower electronic states, 2 runs (64 to 79 atoms): 550 to 1,104 s each on 16 vCPUs (Intel Xeon).", "optB88-vdW single point on a slab in our DFT code, with a search for lower electronic states, 2 runs (64 to 79 atoms): 158 to 215 s each on 16 vCPUs (AMD EPYC).", "RPBE single point on a slab in our DFT code, with a search for lower electronic states, 2 runs (64 to 79 atoms): 275 to 316 s each on 16 vCPUs (AMD EPYC, Intel Xeon).", "searches for saddles and their ends with a learned potential, and not DFT (79 atoms): 15 s on one shared H100.", "rev-vdW-DF2 force constants of an adsorbate by finite differences in our DFT code, 3 runs (79 atoms): 958 to 1,259 s each on 16 vCPUs (AMD EPYC, Intel Xeon)."]}